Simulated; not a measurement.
{"formula": "CrNi6Sn", "space_group": "P4/mmm", "property": "relaxed structure and formation energy", "method": {"name": "r²SCAN", "program": "dft", "known_error": "On magnetic metals in our tests, it missed measured formation enthalpies by 0.08 eV per atom and volumes by 2% on average. Its competing phases and elements may have used any of our builds. Put on one zero, their energies agreed within 0.13 meV per atom in nine of ten, but about one magnetic run in fifty ended in another state."}, "notes": ["A learned potential took the relaxation's first steps, and DFT finished it. No distortion of lower symmetry was looked for, except any that an order of spins or orbitals brings, so the crystal may be unstable against one.", "The values with spin–orbit coupling rest on a further run, with no atom moved and the spins started along c. All the others leave it out.", "The hull is built from a list of measured and predicted phases of these elements, in the same method. Most of those were relaxed by a learned potential and then loosely by DFT, which in a few left the potential's cell as it was.", "In our tests the cohesive energies of 22 transition metals missed by 0.4 eV per atom on average, and a compound carries its elements' errors in proportion.", "The states at the Fermi level are averaged over about 0.1 eV.", "A label such as Ni1 counts that element's sites, in the structure's order.", "Our list of phases has no other structure of this formula, so none was compared.", "r²SCAN puts the magnetic metals Cr, Fe and Co too low in energy beside many of their compounds, so one that has been made can seem unstable, most of all where that element is among its competing phases. In our tests, the formation energies of CoSb, Co₂P, Zr₂Co, HfCo₂, FeGe, FeSi and Cr₃Si lay about 0.1 to 0.2 eV per atom above measured ones, but those of Pt's alloys with Cr or Fe (CrPt₃, FePt, FePt₃ and Fe₃Pt) lay about as far below. r²SCAN puts grey tin, the reference for Sn, about 0.1 eV per atom too far below white tin, the metal (against the real difference in Mehl et al., arXiv:2010.07168). So a metal's formation energy can be about 0.1 eV too high for each Sn atom, as our fit to measured intermetallics also finds, with a wide scatter. That changes its energy above the hull only where elemental Sn is a competing phase.", "r²SCAN can give a metal moments that are too large, or that the real one lacks, and can choose the wrong order."], "structure": {"cell": {"a": 3.616, "c": 7.183}, "sites": [["Cr", "1a", 0, 0, 0], ["Ni", "1c", 0.5, 0.5, 0], ["Ni", "1d", 0.5, 0.5, 0.5], ["Ni", "4i", 0, 0.5, 0.2357], ["Sn", "1b", 0, 0, 0.5]], "relaxed_in": "r²SCAN", "before_relaxation": {"source": "a calculated one, made by putting other elements into a structure from the Materials Project or the Crystallography Open Database and relaxing it with the learned potential PET-OMat", "space_group": "P4/mmm", "cell": {"a": 3.644, "c": 7.222}, "sites": [["Cr", "1a", 0, 0, 0], ["Ni", "1c", 0.5, 0.5, 0], ["Ni", "1d", 0.5, 0.5, 0.5], ["Ni", "4i", 0, 0.5, 0.2332], ["Sn", "1b", 0, 0, 0.5]]}}, "values": {"formation_energy_eV_per_atom": -0.037, "energy_above_hull_meV_per_atom": 30, "cohesive_energy_eV_per_atom": 4.37, "band_gap_eV": 0.0, "states_at_fermi_level_per_eV_per_atom": 0.8, "unenhanced_sommerfeld_coefficient_mJ_per_K2_per_mol_of_atoms": 1.89, "density_g_per_cm3": 9.25, "volume_Å3_per_atom": 11.74, "magnetic_order": "ferromagnetic", "kind_of_order_is_decided_in_this_method": true, "net_moment_μB_per_formula_unit": 2.18, "formation_energy_with_spin_orbit_eV_per_atom": -0.037, "band_gap_with_spin_orbit_eV": 0.0, "states_at_fermi_level_with_spin_orbit_per_eV_per_atom": 0.81, "dimensions_of_bonding": 3, "is_polar": false, "nearest_neighbours_Å": {"Cr–Ni": 2.48, "Ni–Ni": 2.48, "Ni–Sn": 2.56}, "neighbours": {"Cr": "12 Ni (8 at 2.48 and 4 at 2.56 Å) [cuboctahedron]", "Ni1": "8 Ni at 2.48 Å and 4 Cr at 2.56 Å [cuboctahedron]", "Ni2": "4 Sn at 2.56 Å and 8 Ni at 2.62 Å [cuboctahedron]", "Ni3": "2 Cr at 2.48 Å, 8 Ni (2 at 2.48, 4 at 2.56 and 2 at 2.62 Å) and 2 Sn at 2.62 Å [cuboctahedron]", "Sn": "12 Ni (4 at 2.56 and 8 at 2.62 Å) [cuboctahedron]"}, "shortest_distances_of_other_pairs_Å": {"Cr–Sn": 3.59, "Cr–Cr": 3.62, "Sn–Sn": 3.62}, "lowest_mixture_of_other_formulas": [{"formula": "Ni", "share_of_atoms": 0.562}, {"formula": "Ni3Sn2", "space_group": "Pnma", "share_of_atoms": 0.312, "formation_energy_eV_per_atom": -0.215, "structure_is_from": "the Materials Project"}, {"formula": "Cr", "share_of_atoms": 0.125}], "energy_above_that_mixture_meV_per_atom": 30}, "notes_on_the_results": {"notes": ["The formation energy is relative to antiferromagnetic bcc Cr, ferromagnetic fcc Ni and grey Sn."]}, "run_times": {"relaxation_and_ground_state": ["The learned potential PET-OMat, first guess at the structure, which DFT may not use (8 atoms): 7 s on 4 vCPUs (Intel Xeon).", "r²SCAN single point, 14 runs: from 6 s (8 atoms, 384 k-points, light settings) to 4.1 min (16 atoms, 484 k-points, spin-polarised) on 4 vCPUs, summing to 9.7 min.", "r²SCAN single point (32 atoms, 242 k-points, spin-polarised): 69 s on 16 vCPUs (AMD EPYC).", "r²SCAN relaxation, 2 runs (spin-polarised): 25 s (8 atoms, 384 k-points, 6 steps) and 2.0 min (32 atoms, 100 k-points, 4 steps) on 4 vCPUs.", "r²SCAN single point with band energies (8 atoms, 968 k-points, bands at 234 k-points, spin-polarised): 51 s on 4 vCPUs (AMD EPYC 7R13).", "r²SCAN single point with density of states (8 atoms, 216 k-points, 1,728-point k-mesh for the density of states, spin-polarised): 31 s on 4 vCPUs (Intel Xeon 6975P-C).", "r²SCAN+SOC single point with density of states (8 atoms, 216 k-points, 1,728-point k-mesh for the density of states): 58 s on 4 vCPUs (AMD EPYC 9R45).", "Together these used 77 vCPU-minutes."]}}